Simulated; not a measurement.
{"formula": "CaCuGe2O6", "space_group": "C2/c", "property": "magnetic ground state among collinear orders", "method": {"name": "r²SCAN+U (U = 3 eV on Cu)", "program": "dft", "known_error": "It can choose the wrong order, or give one to a crystal that really has none, and on three antiferromagnets of divalent Cu in our tests, r²SCAN with a U made the strongest coupling 1.3 to 1.9 times the measured one. Its competing phases and elements may have used any of our builds. Put on one zero, their energies agreed within 0.13 meV per atom in nine of ten, but about one magnetic run in fifty ended in another state."}, "notes": ["The moments are spins alone, and a site's is that within a sphere whose radius is about 0.4 of its atom's shortest bond.", "A label such as O1 counts that element's sites, in the structure's order.", "A crystal with this formula and space group has been made, but this one began from another, predicted structure, and needn't have the same arrangement of atoms.", "In our tests on ten oxides and oxychlorides of divalent Cu, the gap in r²SCAN with a U missed measured ones by 0.4 eV on average, and was from 1.0 too narrow to 0.4 too wide."], "caution": "Some of these results are doubtful; see the notes after them.", "structure": {"cell": {"a": 10.326, "b": 9.602, "c": 5.665, "beta": 110.34}, "sites": [["Ca", "4e", 0, 0.1042, 0.25], ["Cu", "4e", 0, 0.757, 0.25], ["Ge", "8f", 0.1961, 0.415, 0.2028], ["O", "8f", 0.1157, 0.258, 0.0881], ["O", "8f", 0.1242, 0.0911, 0.6726], ["O", "8f", 0.1397, 0.4615, 0.4554]], "relaxed_in": "r²SCAN+U (U = 3 eV on Cu)", "starting_structure": "a calculated one from the Alexandria database"}, "values": {"magnetic_order": "ferromagnetic", "kind_of_order_is_decided_in_this_method": false, "net_moment_μB_per_formula_unit": 1.0, "magnetisation_T": 0.089, "site_moments_μB": {"Cu": 0.71, "O1": 0.04, "O2": 0.05}, "list_of_orders": [{"order": "spins opposed in none of the Cu–Cu pairs at 4.95 Å and half at 5.46 Å", "energy_meV_per_magnetic_atom": 0.0}, {"order": "parallel spins", "energy_meV_per_magnetic_atom": 0}, {"order": "spins opposed in none of the Cu–Cu pairs at 4.95 Å and all at 5.46 Å", "energy_meV_per_magnetic_atom": 0.1}, {"order": "spins opposed in half of the Cu–Cu pairs at 4.95 Å and half at 5.46 Å", "energy_meV_per_magnetic_atom": 0.2}, {"order": "spins opposed in all of the Cu–Cu pairs at 4.95 Å and none at 5.46 Å", "energy_meV_per_magnetic_atom": 0.2}]}, "ground_state": {"method": "r²SCAN+U", "program": "dft", "energy_above_hull_meV_per_atom": 58}, "notes_on_the_results": {"notes": ["By their coarse meshes of k-points, the list's energies can be several meV off.", "The lowest orders that were compared lie within 1 meV per magnetic atom of each other, so in this method the crystal would order only below about 10 K, if at all, unless other pairs of spins couple more strongly.", "Another structure of this formula, a measured one (COD 2100248) in space group P2_1/c, lies 32 meV per atom below the crystal.", "The magnetic order is undecided, since the lowest states are too close to rank with confidence. One of them has opposed spins and no net moment, and the values are for another.", "This is the lowest state found from 11 collinear starts. The list's distances and energies, per Cu, are from rougher runs with fewer k-points, on the structure relaxed from parallel spins. With the full k-points, and relaxed only where that promised a gain, the best other state lies within 0.1 meV per Cu of it. The gap depends on the order: in r²SCAN+U and on the same k-points, another state, with opposed spins and no net moment, has a gap that is 0.15 eV wider. The list leaves out further states, from +0.2 up.", "The electrons with a U may settle in several states, and this is the lowest that a search found in this cell."]}}